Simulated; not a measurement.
{"material": "amorphous Hf₇₀Al₂₃Ta₇ oxide", "nominal_atomic_percent": {"Al": 7.88, "Hf": 23.97, "O": 65.75, "Ta": 2.4}, "how_its_cells_were_made": "The learned potential PET-MAD-S 1.6 cooled 6 melts of about 98 atoms (starting temperature 4200 to 4400 K) at 93 to 97 K/ps, with its pressure corrected to DFT's, to 45% of their starting temperature, and then to 300 K in a few ps. VASP, in r²SCAN+rVV10 without spin, then relaxed each glass's atoms and volume at 0 K. Springs kept the hot anions from pairing. So fast a quench leaves more disorder than a real glass has, and the composition may really crystallise or unmix.", "cell": "Number 3 of 6. One cell's values scatter about the glass's.", "atoms_in_the_cell": {"Al": 8, "Hf": 24, "O": 65, "Ta": 2}, "structure": {"method": "A learned potential's quench, last relaxed in r²SCAN+rVV10 by our DFT code.", "cubic_cell_side_angstrom": 10.559, "positions_angstrom": {"Al": [[6.41, 5.06, 8.59], [9.29, 3.43, 7.87], [2.69, 4.01, 1.93], [1.9, 1.7, 8.33], [8.11, 3.01, 10.31], [1.23, 2.4, 5.78], [3.3, 8.26, 8.37], [7.37, 2.9, 5.3]], "Hf": [[4.54, 2.6, 9.81], [6.16, 10.28, 7.83], [4.99, 5.88, 1.21], [8.49, 5.92, 5.83], [1.65, 9.7, 5.9], [9.84, 4.16, 3.1], [10.34, 7.57, 3.37], [4.36, 1.92, 6.28], [3.15, 4.95, 7.91], [1.25, 9.55, 0.23], [3.07, 7.89, 2.71], [0.29, 6.62, 8.19], [8.25, 5.89, 0.32], [5.44, 7.39, 6.47], [1.0, 6.16, 0.6], [1.79, 5.24, 4.97], [8.86, 9.25, 6.1], [2.41, 0.69, 3.15], [6.77, 7.7, 3.37], [9.84, 0.54, 8.62], [7.95, 9.37, 0.58], [5.88, 0.11, 4.02], [6.56, 2.48, 2.05], [4.69, 9.9, 0.65]], "O": [[7.93, 4.32, 9.15], [9.02, 8.88, 2.28], [2.87, 5.94, 1.52], [9.66, 5.02, 7.24], [10.26, 5.82, 4.48], [2.76, 3.38, 6.18], [4.11, 3.97, 0.73], [4.73, 6.64, 3.23], [1.77, 6.93, 3.94], [6.99, 8.61, 6.77], [9.37, 2.34, 9.36], [9.63, 2.15, 3.28], [6.97, 6.39, 1.9], [1.21, 0.54, 9.41], [8.18, 7.69, 10.21], [5.62, 3.48, 5.49], [6.31, 9.91, 9.92], [10.49, 10.19, 6.95], [8.33, 3.74, 1.36], [3.08, 9.07, 9.89], [8.16, 10.3, 4.43], [2.6, 0.85, 6.93], [6.5, 2.39, 10.53], [3.83, 0.95, 10.42], [2.95, 9.79, 1.78], [2.75, 9.27, 4.26], [4.24, 6.74, 8.14], [0.01, 9.12, 4.68], [8.15, 0.79, 1.62], [5.28, 0.95, 2.12], [8.46, 7.59, 4.52], [6.38, 9.31, 2.16], [8.16, 10.49, 7.76], [3.93, 5.81, 5.78], [6.98, 1.91, 3.9], [4.51, 7.85, 1.07], [1.53, 5.66, 6.87], [1.16, 7.95, 1.74], [0.4, 2.34, 7.41], [5.73, 4.2, 2.71], [5.01, 4.08, 8.27], [9.55, 7.5, 6.89], [9.67, 6.14, 1.9], [6.02, 0.68, 5.98], [4.06, 1.07, 4.46], [10.05, 5.6, 9.86], [8.16, 2.68, 6.79], [3.24, 4.44, 3.65], [0.55, 0.06, 2.13], [6.88, 6.05, 7.25], [5.52, 8.73, 4.63], [8.25, 4.27, 4.55], [1.21, 0.96, 4.78], [0.66, 3.6, 4.63], [9.66, 10.05, 10.29], [0.92, 4.38, 1.81], [2.52, 2.3, 2.21], [6.44, 6.19, 4.9], [5.07, 1.43, 8.12], [4.55, 9.09, 7.39], [2.02, 5.76, 9.37], [2.74, 3.1, 8.89], [0.63, 7.9, 9.83], [1.87, 8.25, 7.33], [6.19, 5.72, 10.18]], "Ta": [[4.98, 4.94, 4.36], [9.4, 0.35, 2.98]]}}, "density": {"method": "The volume that VASP's r²SCAN+rVV10 gave after the learned potential's quench.", "known_error": "It was 4% from the measured density (root mean square) in 45 oxide glasses and dense films.", "g_per_cm3": 8.32}, "thermal_conductivity": {"method": "Calculated by the harmonic theory of Allen and Feldman, in r²SCAN+rVV10 without spin, by our plane-wave PAW DFT code. That relaxed the cell's atoms again at its volume, to 0.003 eV/Å, and found its force constants by perturbation theory, at 500 eV and Γ. They were interpolated to 4×4×4 wavevectors, with the long-ranged forces of the Born charges. A mode's diffusivity sums its couplings to the others by the heat flux, and we gave that sum's delta function a Gaussian's standard deviation of 1.2 meV, which is four spacings of the lower half of the modes. The modes have Bose–Einstein statistics, and the structure is frozen at every temperature. Anharmonicity, the long free paths of sound waves, any electrons' heat and a film's interfaces are left out.", "known_error": "It usually reads low, and it failed its check on films. For about 55 bulk oxide glasses at room temperature, it gave a median 0.8 of the measured value, and 0.65 to 1.1 for eight in ten. About a quarter of those were measured as diffusivities, which we multiplied by our own heat capacities. For 19 oxide and nitride films the median was 0.8 too, but that range was 0.5 to 1.6, and it predicted the changes between one laboratory's films no better than assuming none. In–Zn and In–Ga–Zn oxides read 0.45 to 0.75, and no oxide of Hf or Zr could be checked. Other temperatures are nearly unchecked, and the cold values can be much lower still, as Si₃N₄'s was at 100 K.", "at_300_k_w_per_m_k": 0.862, "along_x_y_and_z_at_300_k_w_per_m_k": [0.848, 0.845, 0.893], "by_temperature_w_per_m_k": {"100 K": 0.403, "150 K": 0.569, "200 K": 0.698, "250 K": 0.793, "300 K": 0.862, "400 K": 0.95, "500 K": 1.0, "600 K": 1.03}}, "dielectric_response": {"method": "Perturbation theory in r²SCAN+rVV10 by our DFT code, on a shifted 2×2×2 mesh, with the ions' part from the harmonic modes at Γ. One soft mode can dominate that part in a cell.", "known_error": "These weren't themselves checked against measurements. In 356 oxide cells both constants were a median 2% above those of a method in VASP, whose static constant erred by about 25% against measured oxides. That one was 1.6 to 1.8 times too high for five of nine films with much La or Zr, and only 0.4 to 0.6 of the four highest measured constants, those of Nb₂O₅, SrTa₂O₆, LaLuO₃ and a bismuth borate.", "electronic_dielectric_constant": 4.11, "static_dielectric_constant": 18.7, "mean_born_charges_e": {"Al": 3.01, "Hf": 5.0, "O": -2.4, "Ta": 5.86}}, "run_times": ["r²SCAN+rVV10 relaxation, perturbation theory with a field and Allen–Feldman sums in our DFT code (99 atoms): 776 s on 16 vCPUs (AMD EPYC)."]}